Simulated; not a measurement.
{"formula": "MgZnMn4S8", "space_group": "C2/m", "property": "Bader charges", "method": {"name": "r²SCAN, with Bader's analysis of the density", "program": "our DFT code", "known_error": "In our tests on over 100 crystals, our DFT code's and VASP's mean charges of an element differed by 0.01 e in the median, and by about 0.3 e at most, in perchlorates, where our DFT code's match a calculation with all the electrons."}, "notes": ["Sites are numbered by element in the order of the structure's list, and are given only where an element's atoms differ by 0.05 e or more.", "A Bader charge is not an oxidation state: in a salt it's usually smaller, and in an alloy it also counts how the atoms share the space.", "Our own script averages the atoms' charges, and gives any maximum of the density on a bond between two like atoms of a non-metal or metalloid to those atoms.", "Electrons between the atoms, as in an electride, count as an atom's unless the density has a maximum there.", "The remaining notes are on the crystal's structure and ground state.", "r²SCAN can give a metal moments that are too large, or that the real one lacks, and can choose the wrong order."], "caution": "The crystal's structure or ground state is in some doubt; see the notes after the results.", "values": {"mean_charges_e": {"Mg": 1.7, "Zn": 1.04, "Mn": 1.33, "S": -1.01}, "charges_of_unlike_sites_e": {"Mn1": 1.29, "Mn2": 1.31, "Mn3": 1.36, "S1": -0.85, "S2": -0.96, "S3": -1.11}, "mean_basin_volumes_Å3": {"Mg": 5.5, "Zn": 11.1, "Mn": 10.2, "S": 25.3}}, "structure": {"cell": {"a": 12.511, "b": 7.041, "c": 7.297, "beta": 126.1}, "sites": [["Mg", "2a", 0, 0, 0], ["Zn", "2c", 0, 0, 0.5], ["Mn", "2b", 0, 0.5, 0], ["Mn", "2d", 0, 0.5, 0.5], ["Mn", "4e", 0.25, 0.25, 0], ["S", "4i", 0.2476, 0, 0.7771], ["S", "4i", 0.2512, 0, 0.222], ["S", "8j", 0.0151, 0.2498, 0.7639]], "relaxed_in": "r²SCAN", "starting_structure": "a calculated one from the Materials Project"}, "ground_state": {"method": "r²SCAN", "program": "our DFT code", "energy_above_hull_meV_per_atom": 80, "magnetic_order": "antiferromagnetic"}, "notes_on_the_results": {"notes": ["The remaining notes are on the crystal's structure and ground state.", "Another structure of this formula, one from the Materials Project in space group I-4m2, lies 38 meV per atom below the crystal.", "In its magnetic order, a distortion shifts atoms by up to 0.09 Å, which is averaged out in the structure that is given.", "The ground state's bands, in r²SCAN, touch or overlap only slightly, and that functional can close a real gap."]}, "run_times": {"this_property": ["Our DFT code, r²SCAN single point with Bader charges (28 atoms, 192 k-points, spin-polarised): 2.9 min on 16 vCPUs (AMD EPYC)."]}}